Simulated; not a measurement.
{"formula": "Ca5(PO4)3F", "space_group": "P6_3/m", "property": "the elastic constants, and the bulk, shear and Young's moduli, in a hybrid", "method": {"name": "small strains in a hybrid, starting from the crystal as relaxed in B3LYP", "program": "dft", "run_in": "B3LYP", "as_run": ["The DFT code strained the relaxed crystal in B3LYP. Its stresses are corrected for a coarse k-mesh by runs of r²SCAN."], "in_general": "The crystal is strained slightly along each independent direction, in the hybrid that relaxed it and its own magnetic order. Each cell's atoms are relaxed on a coarse k-mesh, and r²SCAN's change of stress on a fine one corrects for that, except in a magnetic or correlated insulator, or where a strain nearly closes r²SCAN's gap. The moduli are Hill's means at 0 K. The DFT code relaxes the crystal and each strained cell's atoms, and gives the stresses. Our own scripts combine them and fit the constants."}, "notes": ["The DFT code strained the relaxed crystal in B3LYP. Its stresses are corrected for a coarse k-mesh by runs of r²SCAN."], "structure": {"cell": {"a": 9.506, "c": 6.886}, "sites": [["Ca", "4f", "1/3", "2/3", 0.0021], ["Ca", "6h", -0.0004, 0.2451, 0.25], ["P", "6h", 0.3983, 0.3698, 0.25], ["O", "6h", 0.1561, 0.6697, 0.25], ["O", "6h", 0.5357, 0.1221, 0.25], ["O", "12i", 0.0822, 0.3406, 0.5703], ["F", "2a", 0, 0, 0.25]], "relaxed_in": "B3LYP", "starting_structure": "a measured one from the Crystallography Open Database"}, "values": {"bulk_modulus_in_GPa": 83, "shear_modulus_in_GPa": 39, "Young's_modulus_in_GPa": 101}, "notes_on_the_results": {"notes": ["Elastic constants in GPa (atoms relaxed under strains of about 1%, x along a and y in the plane of a and b): C₁₁ = 130, C₁₂ = 36.1, C₁₃ = 65.8, C₃₃ = 175, C₄₄ = 31.1.", "A polycrystal, by Hill's mean: bulk modulus 83.3 GPa, shear modulus 38.9 GPa, Young's modulus 101 GPa, Poisson's ratio 0.30.", "Held at the hybrid's lattice and not its own, and with its atoms relaxed, r²SCAN gives a bulk modulus of 78.0 GPa and a shear modulus of 42.3 GPa."]}, "run_times": {"this_calculation": ["r²SCAN relaxation in a fixed cell for the elastic constants, 5 runs (42 atoms, 45 k-points): from 16 s (5 steps) to 57 s (6 steps) on 16 vCPUs, summing to 2.5 min.", "B3LYP relaxation in a fixed cell for the elastic constants, 4 runs (42 atoms, 2×2×2 k-mesh): from 17 s (3 steps) to 68 s (6 steps) on 16 vCPUs, summing to 2.4 min.", "r²SCAN single point for the elastic constants, 6 runs (42 atoms): from 12 s (2×2×2 k-mesh) to 21 s (45 k-points) on 4 vCPUs (Intel Xeon), summing to 1.7 min.", "r²SCAN single point for the elastic constants, 2 runs (42 atoms, 45 k-points): 11 to 12 s each on 16 vCPUs (AMD EPYC).", "Together these used 92 vCPU-minutes."]}}